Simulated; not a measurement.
{"formula": "K3CeCu2Cl9", "space_group": "C2/m", "property": "magnetic ground state among collinear orders", "method": {"name": "r²SCAN+rVV10", "program": "dft", "known_error": "On compounds of Ce, Yb and the actinides in our tests, it told rightly whether a magnet has a net moment or is an antiferromagnet in 29 of 41, and gave moments to 30 of 43 that have no magnetic order. Its competing phases and elements may have used any of our builds. Put on one zero, their energies agreed within 0.13 meV per atom in nine of ten, but about one magnetic run in fifty ended in another state."}, "notes": ["The moments are spins alone, and a site's is that within a sphere whose radius is about 0.4 of its atom's shortest bond.", "A label such as Cl2 counts that element's sites, in the structure's order.", "The polarisation is averaged over about 0.1 eV.", "r²SCAN leaves the 4f electron of trivalent Ce at the Fermi level, which can make an insulator a metal. A partly filled 4f shell has several states in r²SCAN, and a calculation can end in one that is up to 0.1 eV per atom above the lowest. r²SCAN binds monovalent Cu in halides too weakly against divalent Cu and the metal, by 0.3 to 0.5 eV for each Cu atom in our tests against measurement. So it makes the real CuCl, CuBr and CuI unstable, and halides with less Cu too stable.", "Without a U, r²SCAN+rVV10 can turn an insulating oxide or halide with moments into a metal.", "r²SCAN+rVV10 can give a metal moments that are too large, or that the real one lacks, and can choose the wrong order.", "The moment on Ce is the spin alone, without the orbital moment, which opposes the spin and is usually larger."], "caution": "Some of these results are doubtful; see the notes after them.", "structure": {"cell": {"a": 12.62, "b": 6.922, "c": 8.951, "beta": 92.74}, "sites": [["K", "2a", 0, 0, 0], ["K", "4i", 0.3298, 0, 0.7207], ["Ce", "2c", 0, 0, 0.5], ["Cu", "4i", 0.3347, 0, 0.1407], ["Cl", "2b", 0, 0.5, 0], ["Cl", "4e", 0.25, 0.25, 0], ["Cl", "4i", 0.1483, 0, 0.2976], ["Cl", "8j", 0.1074, 0.2644, 0.6675]], "relaxed_in": "r²SCAN+rVV10", "starting_structure": "a calculated one from the Alexandria database"}, "values": {"magnetic_order": "ferromagnetic", "kind_of_order_is_decided_in_this_method": true, "net_moment_μB_per_formula_unit": 1.53, "magnetisation_T": 0.046, "site_moments_μB": {"Ce": 0.8, "Cu": 0.27, "Cl2": 0.05}, "spin_polarisation_at_fermi_level_percent": 36, "list_of_orders_from_another_structure_or_filling": [{"order": "parallel spins", "energy_meV_per_magnetic_atom": 0}, {"order": "spins opposed in 1/3 of the Cu–Cu pairs at 4.80 Å and 1/3 of the Ce–Cu pairs at 5.21 Å", "energy_meV_per_magnetic_atom": 35}, {"order": "spins opposed in 1/3 of the Cu–Cu pairs at 4.80 Å and 2/3 of the Ce–Cu pairs at 5.21 Å", "energy_meV_per_magnetic_atom": 39}]}, "ground_state": {"method": "r²SCAN+rVV10", "program": "dft", "energy_above_hull_meV_per_atom": 66}, "notes_on_the_results": {"notes": ["By their coarse meshes of k-points, the list's energies can be several meV off.", "The runs in the list of orders had another structure, spin state or filling of the orbitals than the ground state, so their energies don't measure the coupling of its spins.", "The crystal's relaxation began in space group P-3m1 with 15 atoms in the primitive cell, and didn't keep that symmetry.", "The pairs of Cu spins that Cl bridges at over 140° are Cu–Cl–Cu at 4.73 Å (180°) and 4.98 Å (180°).", "This is the lowest state found from 13 collinear starts. The list's distances and energies, per Ce, are from rougher runs with fewer k-points, on the structure to which parallel spins first relaxed. With the two compared states relaxed and with the full k-points, the best other state lies 6.9 meV per Ce higher. The list leaves out further states, from +45 up.", "Parallel spins gain 30 meV per Ce on leaving the crystal's symmetry, under which the electrons share a degenerate level's orbitals equally. That comes from filling some of those orbitals rather than others, together with the distortion, and mostly from the filling if the atoms hardly move.", "The ground state's Fermi level lies about 0.4 eV below a gap of about 0.6 eV, with 1 hole between them for every 15 atoms. The majority spin has a gap of 1.00 eV, with the Fermi level within 0.05 eV of its lower edge."]}}